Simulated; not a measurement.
{"title": "The residual resistivity of amorphous Ti30Al45N25", "composition, at.%": {"Ti": 30.0, "Al": 45.0, "N": 25.0}, "series": ["The residual resistivity of amorphous Ti–Al–N with Ti:Al about 2:3", "The residual resistivity of amorphous Ti–Al–N with about 25 at.% N"], "method": "The Kubo–Greenwood formula, summed by our own script on the levels and velocities of plane-wave PAW DFT in VASP 6.6.1, in r²SCAN, PBEsol and LDA, all on structures that PBEsol relaxed at 520 eV on 2×2×2 k-points. Each method has one self-consistent run on each cell, on 8 other inequivalent k-points, at 400 eV, with a Gaussian smearing of 0.1 eV and the PBE PAW datasets N, Al and Ti_pv. The runs have no spin, and no moments were tried. A periodic cell conducts perfectly by itself, so each one's conductivity, as a mean over directions, was summed with an added scattering rate η of 0.1 to 0.5 eV (a Lorentzian's half width), and fitted to 1/(ρ + aη) + cη. The result is the cells' mean ρ, and the extrapolation is our own. The atoms are at rest, so it leaves out phonons, as well as grain boundaries, surfaces, spin–orbit coupling and localisation beyond the cell.", "structures found by": "Three glasses of 140 atoms in a cube were quenched on the learned potential PET-MAD-XS, which has no spin, with every mass set to 40 u. Each random packing was held at 4200 K for 4 ps, cooled to 1260 K at a fixed volume, in 20 ps, and then further at zero pressure. The learned potential PET-MAD relaxed its atoms, and PBEsol then relaxed those and its volume. That is a far faster quench than any real one, and a deposited film may be less dense, differently ordered, partly crystalline or of several phases.", "our tests": "We haven't tested the size of the glass's cell, or the speed of its quench.", "lab check": "This method missed its lab check on glasses. r²SCAN (or PBEsol, for one with moments) was off by a factor of 1.5 on average, where our limit for passing is 1.35, against the measured resistivities of 14 amorphous alloys of transition metals with Si, Al or N. It was too low for 12 of them, and sevenfold too low for the richest in Si. It also put two of Ti with Si in the wrong order, among three pairs that differ only in composition. All were of two elements, only one had N, and none had Cu, Ru, Rh, Ir, B, C, O or two transition metals.", "doubts": ["Some of these results are doubtful; see the notes after them."], "results": {"r²SCAN": {"the residual resistivity, in µΩ·cm": 197, "the same from each cell alone, µΩ·cm": [191, 191, 208], "the same from η of 0.2 to 0.6 eV, µΩ·cm": 197, "states at the Fermi level, per eV and atom": 0.44}, "PBEsol": {"the residual resistivity, in µΩ·cm": 189, "the same from each cell alone, µΩ·cm": [185, 180, 201], "the same from η of 0.2 to 0.6 eV, µΩ·cm": 189, "states at the Fermi level, per eV and atom": 0.49}, "LDA": {"the residual resistivity, in µΩ·cm": 188, "the same from each cell alone, µΩ·cm": [185, 179, 201], "the same from η of 0.2 to 0.6 eV, µΩ·cm": 189, "states at the Fermi level, per eV and atom": 0.49}}, "the methods' range, as % of their mean": 5, "each element's rough share of the states at the Fermi level within the atoms' spheres, in r²SCAN, %": {"Ti": 83, "Al": 10, "N": 7}, "the relaxed cells, in PBEsol": {"density, g/cm³": 3.63, "shortest and typical distance from an atom of the first element to the nearest of the second, Å": {"N–N": [2.47, 2.76], "N–Ti": [1.87, 2.0], "N–Al": [1.82, 1.94], "Ti–Ti": [2.64, 2.8], "Ti–Al": [2.53, 2.71], "Al–Al": [2.48, 2.64]}}, "the first cell": {"vectors, Å": [[12.428, 0.0, 0.0], [0.0, 12.428, 0.0], [0.0, 0.0, 12.428]], "atoms, Å": [["N", 4.11, 12.15, 3.99], ["N", 1.39, 5.28, 0.11], ["N", 0.63, 0.61, 8.17], ["N", 3.63, 4.53, 9.61], ["N", 7.1, 1.9, 3.29], ["N", 11.55, 3.29, 5.9], ["N", 7.56, 9.47, 0.98], ["N", 7.68, 12.28, 8.23], ["N", 10.06, 10.17, 5.06], ["N", 5.88, 7.33, 4.02], ["N", 6.81, 6.02, 8.26], ["N", 6.69, 4.64, 2.69], ["N", 5.72, 7.26, 1.11], ["N", 10.08, 11.08, 8.3], ["N", 3.66, 5.75, 2.33], ["N", 8.59, 7.02, 1.58], ["N", 11.98, 5.65, 4.64], ["N", 8.64, 3.21, 1.38], ["N", 11.08, 4.5, 11.57], ["N", 0.51, 8.33, 3.95], ["N", 4.98, 4.74, 4.95], ["N", 11.41, 5.74, 1.74], ["N", 2.92, 1.88, 9.07], ["N", 1.57, 2.96, 6.77], ["N", 3.16, 7.79, 4.36], ["N", 1.78, 4.32, 4.46], ["N", 3.93, 9.4, 2.07], ["N", 10.45, 7.98, 3.39], ["N", 1.4, 3.39, 10.69], ["N", 0.84, 10.22, 9.6], ["N", 5.49, 0.95, 9.5], ["N", 8.75, 0.17, 1.63], ["N", 3.36, 11.78, 7.82], ["N", 7.92, 9.44, 3.65], ["N", 0.16, 10.7, 7.06], ["Al", 6.96, 1.58, 8.42], ["Al", 10.81, 1.19, 10.65], ["Al", 9.0, 11.97, 9.65], ["Al", 10.88, 7.03, 10.07], ["Al", 10.37, 4.69, 5.23], ["Al", 9.27, 4.83, 10.92], ["Al", 8.31, 2.18, 10.8], ["Al", 8.43, 11.06, 4.83], ["Al", 8.03, 9.59, 11.51], ["Al", 12.1, 5.98, 12.33], ["Al", 3.37, 8.08, 8.84], ["Al", 0.6, 10.94, 1.68], ["Al", 10.61, 11.04, 11.61], ["Al", 1.13, 7.69, 7.16], ["Al", 10.42, 1.87, 5.29], ["Al", 6.58, 4.22, 11.36], ["Al", 5.73, 1.56, 11.32], ["Al", 9.29, 0.07, 7.09], ["Al", 4.85, 10.49, 3.37], ["Al", 10.35, 11.52, 1.78], ["Al", 4.74, 10.31, 8.21], ["Al", 2.93, 0.83, 12.19], ["Al", 4.2, 2.33, 1.52], ["Al", 5.72, 7.48, 7.46], ["Al", 9.66, 1.65, 0.78], ["Al", 11.97, 3.66, 10.14], ["Al", 3.18, 5.73, 7.66], ["Al", 11.43, 8.62, 12.2], ["Al", 11.92, 0.11, 3.72], ["Al", 0.03, 0.7, 0.21], ["Al", 3.56, 1.54, 4.24], ["Al", 8.72, 0.87, 3.43], ["Al", 2.07, 6.28, 1.51], ["Al", 4.04, 3.66, 11.5], ["Al", 10.25, 7.53, 7.53], ["Al", 0.9, 9.71, 5.5], ["Al", 11.58, 2.32, 2.49], ["Al", 6.43, 6.84, 11.82], ["Al", 1.54, 8.64, 0.28], ["Al", 9.61, 2.46, 8.52], ["Al", 7.94, 3.27, 6.19], ["Al", 9.11, 8.41, 4.8], ["Al", 10.12, 5.02, 8.18], ["Al", 3.53, 9.04, 5.8], ["Al", 6.95, 2.27, 1.35], ["Al", 6.74, 5.61, 4.36], ["Al", 2.96, 4.1, 2.96], ["Al", 1.64, 1.37, 2.26], ["Al", 5.72, 4.72, 6.9], ["Al", 0.34, 5.83, 8.7], ["Al", 9.82, 6.19, 2.83], ["Al", 5.26, 1.81, 6.32], ["Al", 4.05, 10.36, 11.01], ["Al", 3.7, 7.66, 11.41], ["Al", 6.69, 11.46, 6.8], ["Al", 9.88, 9.4, 9.4], ["Al", 1.45, 11.15, 11.14], ["Al", 0.35, 12.38, 6.22], ["Al", 9.16, 7.17, 12.16], ["Al", 3.1, 10.8, 1.09], ["Al", 7.91, 8.92, 7.4], ["Al", 5.95, 8.72, 9.98], ["Al", 5.37, 12.16, 0.69], ["Ti", 11.48, 9.87, 3.69], ["Ti", 7.93, 12.32, 12.18], ["Ti", 3.26, 3.8, 5.75], ["Ti", 6.38, 9.05, 5.14], ["Ti", 9.45, 8.94, 1.76], ["Ti", 6.06, 0.34, 4.17], ["Ti", 1.15, 1.46, 10.09], ["Ti", 4.41, 7.53, 2.63], ["Ti", 0.85, 2.31, 4.89], ["Ti", 7.46, 10.97, 2.34], ["Ti", 7.56, 4.19, 8.83], ["Ti", 3.7, 0.17, 9.56], ["Ti", 12.18, 7.53, 2.24], ["Ti", 8.12, 6.14, 6.61], ["Ti", 7.09, 7.97, 2.51], ["Ti", 0.19, 4.65, 3.06], ["Ti", 2.15, 9.06, 3.06], ["Ti", 4.11, 11.59, 5.96], ["Ti", 12.17, 2.32, 7.6], ["Ti", 11.57, 7.44, 5.14], ["Ti", 8.11, 7.02, 9.52], ["Ti", 10.81, 9.97, 6.76], ["Ti", 6.38, 11.64, 9.97], ["Ti", 4.48, 6.61, 5.27], ["Ti", 0.89, 8.37, 10.02], ["Ti", 10.43, 4.16, 1.01], ["Ti", 2.46, 1.2, 7.25], ["Ti", 2.17, 5.4, 10.74], ["Ti", 8.47, 3.63, 3.45], ["Ti", 5.19, 5.85, 9.62], ["Ti", 5.55, 9.33, 0.68], ["Ti", 2.0, 3.6, 8.67], ["Ti", 2.1, 11.75, 4.02], ["Ti", 1.97, 10.33, 7.93], ["Ti", 1.59, 6.56, 4.35], ["Ti", 1.53, 3.27, 0.2], ["Ti", 12.01, 11.53, 8.9], ["Ti", 4.69, 2.87, 8.92], ["Ti", 0.59, 4.69, 6.17], ["Ti", 5.62, 3.21, 3.8], ["Ti", 7.96, 5.14, 1.2], ["Ti", 5.26, 5.09, 1.33]]}, "notes_on_the_results": {"doubts": ["Its elements have begun to part, on the scale of the whole cell, so the value may depend on the cell's size."]}, "run_times": ["melting and quenching, on the learned potential PET-MAD-XS, 3 runs (140 atoms): 949 to 1,122 s each on 4 vCPUs (AMD EPYC, Intel Xeon).", "relaxations with the learned potential PET-MAD, and not DFT, 3 runs (140 atoms): 30 to 54 s each on 4 vCPUs (AMD EPYC).", "PBEsol relaxation, in VASP, 9 runs (140 atoms): 449 to 3,046 s each on 32 vCPUs (AMD EPYC, Intel Xeon).", "r²SCAN single point with optical matrix elements, in VASP, 3 runs (140 atoms): 1,056 to 1,615 s each on 32 vCPUs (AMD EPYC).", "PBEsol single point with optical matrix elements, in VASP, 3 runs (140 atoms): 567 to 965 s each on 32 vCPUs (AMD EPYC).", "LDA single point with optical matrix elements, in VASP, 3 runs (140 atoms): 957 to 1,052 s each on 32 vCPUs (AMD EPYC)."]}